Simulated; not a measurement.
{"formula": "Ba6Co25S27", "space_group": "P-1", "property": "magnetic ordering temperature, exchange couplings and magnons", "method": {"name": "r²SCAN linear response, with a classical Monte Carlo", "program": "The DFT code and UppASD 6.0.2"}, "notes": ["These values belong to the calculated collinear order, which may well not be the real one, and another order would have others.", "The spins are turned slightly, with all the electrons free to relax, and the energy is mapped on E = −Σ J e·e over pairs of unit vectors, so a positive J favours parallel spins.", "The model leaves out anisotropy, which can hold a collinear order against a small gain.", "The Curie–Weiss temperature is much rougher than an ordering temperature, and can have the wrong sign where couplings compete.", "A coupling's neighbours are the number of such pairs that an atom of its first site has, on average.", "An element's sites are numbered as they come in the structure.", "The remaining notes are on the crystal's structure and ground state.", "r²SCAN's large moments can open a gap in a chalcogenide or pnictide of Fe, Co or Ni that is really a metal, as FeSe is, though a real gap may also be over twice as wide.", "r²SCAN can choose the wrong magnetic order, or give one to a crystal that really has none.", "r²SCAN puts the magnetic metals Cr, Fe and Co too low in energy beside many of their compounds, so this crystal's energy above the hull may be too high."], "caution": "Some of these results are doubtful; see the notes after them.", "values": {"curie_temperature_K": null, "mean_field_temperature_K": null, "curie_weiss_temperature_K": -346, "model_keeps_the_order": false, "magnon_bandwidth_meV": null, "mean_spins_with_what_they_induce_μB": {"Co1": 1.67, "Co12": 1.87, "Co11": 2.01, "Co13": 1.81, "Co10": 1.96, "Co7": 2.24, "Co5": 2.13, "Co6": 1.79, "Co4": 2.36, "Co9": 1.72, "Co2": 1.93, "Co8": 2.09, "Co3": 2.1}, "chief_couplings": [{"pair": "Co2–Co8", "distance_Å": 2.63, "neighbours": 1, "spins": "opposed", "J_meV": -50.2}, {"pair": "Co12–Co10", "distance_Å": 2.63, "neighbours": 1, "spins": "opposed", "J_meV": -7.4}, {"pair": "Co11–Co13", "distance_Å": 2.66, "neighbours": 1, "spins": "opposed", "J_meV": -28.6}, {"pair": "Co7–Co5", "distance_Å": 2.67, "neighbours": 1, "spins": "opposed", "J_meV": -36.7}, {"pair": "Co12–Co11", "distance_Å": 2.68, "neighbours": 1, "spins": "parallel", "J_meV": -11.2}, {"pair": "Co9–Co2", "distance_Å": 2.68, "neighbours": 1, "spins": "parallel", "J_meV": -11.3}, {"pair": "Co6–Co4", "distance_Å": 2.72, "neighbours": 1, "spins": "opposed", "J_meV": 29.0}, {"pair": "Co2–Co3", "distance_Å": 2.73, "neighbours": 1, "spins": "opposed", "J_meV": -42.7}, {"pair": "Co2–Co3", "distance_Å": 3.64, "neighbours": 1, "spins": "opposed", "J_meV": -63.4}, {"pair": "Co12–Co13", "distance_Å": 2.76, "neighbours": 1, "spins": "opposed", "J_meV": -40.8}, {"pair": "Co12–Co13", "distance_Å": 3.67, "neighbours": 1, "spins": "opposed", "J_meV": -61.4}, {"pair": "Co9–Co8", "distance_Å": 3.0, "neighbours": 1, "spins": "opposed", "J_meV": -26.4}, {"pair": "Co7–Co6", "distance_Å": 3.03, "neighbours": 1, "spins": "opposed", "J_meV": -28.3}, {"pair": "Co11–Co6", "distance_Å": 3.11, "neighbours": 1, "spins": "opposed", "J_meV": -50.3}, {"pair": "Co10–Co8", "distance_Å": 3.2, "neighbours": 1, "spins": "opposed", "J_meV": -26.3}, {"pair": "Co5–Co4", "distance_Å": 3.68, "neighbours": 1, "spins": "opposed", "J_meV": -69.7}, {"pair": "Co11–Co10", "distance_Å": 3.87, "neighbours": 1, "spins": "opposed", "J_meV": -34.7}, {"pair": "Co1–Co12", "distance_Å": 4.12, "neighbours": 2, "spins": "opposed", "J_meV": -15.0}, {"pair": "Co10–Co10", "distance_Å": 4.85, "neighbours": 1, "spins": "parallel", "J_meV": -42.1}]}, "structure": {"cell": {"a": 10.113, "b": 10.195, "c": 10.224, "alpha": 90.34, "beta": 90.41, "gamma": 90.46}, "sites": [["Ba", "2i", 0.1942, 0.495, 0.4968], ["Ba", "2i", 0.499, 0.5015, 0.1958], ["Ba", "2i", 0.4987, 0.8049, 0.5038], ["Co", "1a", 0, 0, 0], ["Co", "2i", 0.1231, 0.1282, 0.3701], ["Co", "2i", 0.1264, 0.1308, 0.6373], ["Co", "2i", 0.1271, 0.3569, 0.1292], ["Co", "2i", 0.1268, 0.6324, 0.1305], ["Co", "2i", 0.1392, 0.3505, 0.8635], ["Co", "2i", 0.1386, 0.6481, 0.8703], ["Co", "2i", 0.1404, 0.871, 0.3546], ["Co", "2i", 0.1409, 0.8658, 0.6481], ["Co", "2i", 0.3554, 0.8595, 0.1265], ["Co", "2i", 0.357, 0.1374, 0.8699], ["Co", "2i", 0.3623, 0.875, 0.8695], ["Co", "2i", 0.3651, 0.1242, 0.1301], ["S", "1h", 0.5, 0.5, 0.5], ["S", "2i", 0.0007, 0.9988, 0.2374], ["S", "2i", 0.0047, 0.7652, 0.0021], ["S", "2i", 0.0062, 0.5002, 0.7542], ["S", "2i", 0.0073, 0.7544, 0.4983], ["S", "2i", 0.2361, 0.0003, 0.9978], ["S", "2i", 0.2426, 0.0009, 0.5018], ["S", "2i", 0.2444, 0.4984, 0.9999], ["S", "2i", 0.2709, 0.2681, 0.2709], ["S", "2i", 0.279, 0.7187, 0.2762], ["S", "2i", 0.2824, 0.2752, 0.7169], ["S", "2i", 0.2846, 0.72, 0.7243], ["S", "2i", 0.4995, 0.7591, 0.9955], ["S", "2i", 0.4991, 0.9944, 0.2441]], "relaxed_in": "r²SCAN", "starting_structure": "a measured one from the Crystallography Open Database"}, "ground_state": {"method": "r²SCAN", "program": "dft", "energy_above_hull_meV_per_atom": 63, "magnetic_order": "ferrimagnetic", "kind_of_order_is_decided_in_this_method": null}, "notes_on_the_results": {"notes": ["In this calculation it is an insulator, with a gap of 0.18 eV. That is judged on a k-mesh, between whose points so narrow a gap may close.", "All of one atom's couplings add up to: Co1 +58.3, Co12 +183, Co11 +168, Co13 +97.1, Co10 +83.5, Co7 +108, Co5 +177, Co6 +80.7, Co4 +87.9, Co9 +82.6, Co2 +167, Co8 +155, Co3 +204 meV. In such a sum each counts as positive where it favours this order. The model fades them out between 7 and 14 Å, and each sum is of the faded ones, though the chief couplings are given whole. Couplings that aren't listed change these sums markedly. In the model, parallel spins lie 111 meV per spin above this order, with the structure held.", "Cooled in UppASD, the model ends in a spiral or canted state, 0.79 meV per spin below this order. That gain is 1.2% of the cooled state's energy. In that state the Co5–Co6 pairs at 2.70 Å that are parallel in this order have a mean cosine of +0.12, and the Co6–Co4 pairs at 2.72 Å that are opposed in this order have a mean cosine of −0.34.", "In a classical Monte Carlo (UppASD) the cooled state orders at 248 K, against 567 K in mean field. Since that state isn't the collinear order that was calculated, neither of its temperatures is given as a value. In a ferrimagnet the Curie–Weiss temperature describes only the susceptibility far above the transition, and says little about the transition itself.", "The response is on a k-mesh of 36 points, with a smearing of 0.05 eV. The DFT code warned that this smearing is too wide for a gap on that mesh, so the couplings may be far from those at 0 K.", "With the same couplings, quantum spins that all had one S would have mean-field and Curie–Weiss temperatures (S + 1)/S times as large as these classical ones. But the model's moments differ in size, and if the real spins do too, no such factor holds.", "The remaining notes are on the crystal's structure and ground state.", "Whether the kind of order is decided isn't given, since it didn't pass our checks.", "The crystal's relaxation began in space group Pm-3m with 58 atoms in the primitive cell, and didn't keep that symmetry."]}, "run_times": {"this_property": ["r²SCAN single point (58 atoms, 16 k-points, spin-polarised, light settings): 46 s on 16 vCPUs (AMD EPYC).", "r²SCAN single point with exchange couplings (58 atoms, 36 k-points, spin-polarised): 35 min on 60 vCPUs (Intel Xeon).", "UppASD, classical Heisenberg Monte Carlo temperature scan with the model's ground state (25 spins and 3,529 couplings per cell, supercells of some thousands of spins): 8.7 min on 2 vCPUs (AMD EPYC).", "Together these used 35 vCPU-hours."]}}